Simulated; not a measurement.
{"material": "amorphous SiO₂/largely crystalline HfO₂ with an oxide layer of 75% Gd and 25% Ge", "family": "dipole layers between amorphous silica and largely crystalline hafnia", "design": {"dopant": "Ge", "codopant": "Gd", "share": 75}, "added_cations_1e14_per_cm2": {"Gd": 5.44, "Ge": 1.81}, "method": "Learned potentials made this structure. NEP89 quenched the two films, and PET-MAD relaxed them, and then, with every mass set to 25 u, melted the middle of the stack at 5000 K, held it at 3200 K for 4.5 ps, cooled it to 1400 K in 9 ps and then to 100 K, and relaxed it. r²SCAN in VASP at 420 eV (PAW, Γ point, dipole correction) then relaxed it for up to 12 steps, towards 0.12 eV/Å. Atoms tagged 0 stayed where the potentials put them, and those tagged 2 moved as one body. A threshold shift is the vacuum step of a blank, which is the same stack with a layer of HfO₂, less this stack's. The learned potential is poor for open 4f shells, so it melted Y in place of Gd, and only the DFT relaxation tells the two apart. There Gd is trivalent, with its 4f electrons held in the core, so their levels are left out of the gap. Our DFT code has no PAW file of Eu, Gd or Yb with 4f in the core, so VASP calculated these cells. The undoped ones are our DFT code's.", "check_against_measurements": "This method missed its check: for six elements, differences between mean shifts were 0.32 V off, where 0.25 was allowed and predicting no change gives 0.44. That supports a large change's direction, and not its size. The other quantities are unchecked. Measured with Gd alone, in other stacks: about −0.35 V from a cap of unknown dose, though +0.11 V without the gate's silicon overlayer (Caraveo-Frescas et al., Applied Physics Letters, 2012). No measured shift was compared for Ge.", "limits": "There is no silicon channel, gate metal or fixed charge, and the layer was put at the interface by hand. The potentials have no explicit long-range electrostatics. PET-MAD's energies favour large dipoles more than r²SCAN's do, so it probably exaggerates differences between layers. The slab's free faces can set its gap. The melt's height is fixed by an assumed volume for each oxide, which the added thickness mostly repeats.", "note": "This is one small glass. Its step scatters from glass to glass by 0.6 to 1.2 V, depending on the layer, so only the mean of many is a prediction. A state's shares are of its weight inside VASP's PAW spheres, and another division would give other shares.", "zero_of_the_shifts": "The blank only adds HfO₂ to HfO₂, which should shift nothing, yet its vacuum step lies 0.26 ± 0.05 V from that of the stack with no layer, for an unknown cause. So the zero of these shifts is unsure by about that much, and those from the blank were mostly more negative than the measured ones.", "threshold_shift_of_all_cells_V": {"mean": -0.382, "standard_error": 0.074, "cells": 127, "mean_from_the_stack_with_no_layer": -0.122}, "r2SCAN": {"vacuum_step_hafnia_less_silica_eV": -1.311, "slab_gap_eV": 4.317, "highest_filled_state_shares": {"Si": 0.0, "O": 0.9, "Hf": 0.08, "Gd": 0.02, "Ge": 0.0}, "lowest_empty_state_shares": {"Si": 0.0, "O": 0.15, "Hf": 0.84, "Gd": 0.01, "Ge": 0.0}, "threshold_shift_V": 0.69, "largest_force_left_eV_per_angstrom": 0.077, "dopants": {"Gd": {"effective_coordination_number": 5.22, "oxygen_bond_angstrom": 2.254, "share_of_its_oxygens_on_Si": 0.34, "share_of_its_oxygens_on_Hf": 0.72}, "Ge": {"effective_coordination_number": 4.27, "oxygen_bond_angstrom": 1.795, "share_of_its_oxygens_on_Si": 0.33, "share_of_its_oxygens_on_Hf": 0.67}}, "Si_O_Si_bridges": 39, "oxygens_on_one_Si": 18, "O_O_bonds": 0}, "structure_from_the_learned_potentials": {"cell_angstrom": [10.5, 10.5, 30.0], "elements": "Si O O Si Si O O O O Si O O O Si O Si O Si O O O O Si O Si Si Si Si O O Si O O O Si Si Si Si O O O O Si O O O Si O O O O O O O O Si O O O O O O O O O Si O Si O Si O Si O O O Hf O O Hf O Hf Hf Hf O O Hf Hf O Hf O O O Hf O Hf O O O O O Hf Hf O O Hf O Hf O O O O O O Hf Hf O O Hf O O O O O Hf O Hf O O O Hf O Hf O O O Hf Hf O O Hf O O O O Gd Gd O O O O O O Ge Gd Gd Ge O O Gd O O Gd O O O", "tags": "011110101110101011011100011100110011010010000101001111111101111000100001212211212121211222211211112122212211112111122122121122222212211212112121111111111111111111111", "positions_angstrom": [[6.169, 8.598, 8.81], [0.752, 10.308, 11.76], [9.68, 3.203, 9.93], [9.858, 10.003, 11.084], [8.117, 3.257, 13.244], [3.147, 6.063, 7.051], [2.91, 5.281, 11.643], [7.966, 6.501, 6.308], [5.576, 8.232, 10.289], [8.296, 7.881, 12.456], [0.237, 4.476, 15.137], [3.481, 0.656, 8.471], [9.137, 2.332, 14.106], [1.668, 5.991, 7.741], [7.114, 2.315, 12.482], [1.436, 3.488, 6.442], [2.47, 6.702, 14.182], [0.701, 0.847, 17.089], [7.749, 8.847, 9.002], [2.142, 0.212, 16.792], [4.999, 1.22, 10.475], [1.651, 7.492, 11.719], [9.06, 3.06, 6.788], [9.16, 4.525, 7.432], [2.323, 1.757, 8.658], [10.157, 3.937, 11.286], [3.779, 2.03, 11.162], [1.761, 6.147, 10.816], [2.502, 4.258, 5.429], [5.231, 5.897, 5.651], [8.887, 7.903, 9.641], [8.926, 4.338, 12.31], [0.892, 1.212, 9.18], [1.892, 6.64, 9.221], [5.469, 8.461, 11.922], [0.744, 7.601, 17.475], [6.396, 6.218, 6.795], [2.677, 7.711, 12.977], [6.425, 4.864, 7.732], [9.197, 1.808, 7.821], [7.369, 4.284, 14.377], [5.918, 7.503, 7.651], [6.14, 3.351, 7.155], [2.119, 2.193, 7.106], [5.834, 2.175, 8.225], [2.874, 2.65, 9.923], [3.899, 4.96, 6.078], [4.173, 7.649, 12.399], [10.445, 3.09, 5.847], [4.702, 3.563, 6.406], [4.637, 4.924, 14.005], [0.58, 2.93, 12.119], [0.397, 5.301, 10.869], [1.017, 0.73, 14.13], [4.357, 3.235, 12.042], [1.858, 0.126, 12.87], [2.969, 1.047, 12.185], [9.126, 0.724, 10.342], [7.493, 2.953, 6.273], [5.55, 2.152, 14.937], [8.511, 7.174, 11.032], [10.135, 8.859, 9.983], [2.38, 9.233, 13.527], [9.209, 6.753, 8.639], [0.376, 6.528, 6.821], [5.028, 0.92, 8.889], [8.82, 9.492, 12.29], [9.854, 1.72, 9.304], [5.696, 10.062, 8.389], [9.309, 6.097, 7.191], [1.32, 4.409, 7.802], [3.512, 4.345, 12.871], [7.404, 10.178, 22.753], [5.488, 10.198, 17.103], [2.15, 2.442, 24.519], [5.654, 3.814, 23.044], [9.246, 8.885, 20.754], [7.378, 3.288, 18.785], [3.906, 6.397, 24.146], [5.749, 8.713, 20.754], [2.154, 3.812, 23.046], [6.729, 8.517, 16.388], [9.153, 9.064, 23.046], [5.496, 1.032, 20.364], [5.656, 5.252, 24.57], [7.422, 2.123, 20.428], [0.509, 7.517, 20.434], [7.402, 7.652, 22.562], [0.406, 6.399, 24.146], [0.401, 7.651, 22.562], [9.153, 7.693, 24.519], [5.352, 4.536, 16.601], [3.604, 9.388, 16.944], [5.655, 0.002, 24.569], [0.672, 2.771, 14.097], [9.41, 4.774, 17.229], [9.07, 3.516, 20.843], [7.539, 0.678, 18.939], [2.151, 7.692, 24.521], [0.808, 6.359, 18.538], [2.153, 9.063, 23.048], [7.405, 6.399, 24.146], [3.898, 7.651, 22.563], [3.928, 9.236, 18.854], [0.404, 1.149, 24.144], [0.404, 10.176, 22.756], [0.529, 2.168, 20.416], [5.685, 3.588, 20.808], [2.001, 8.8, 20.962], [0.246, 8.688, 18.618], [0.4, 2.4, 22.56], [2.159, 3.598, 20.911], [9.384, 6.216, 20.401], [5.859, 10.008, 19.109], [8.88, 4.71, 19.182], [9.154, 0.002, 24.57], [3.897, 2.4, 22.56], [5.582, 4.415, 18.701], [0.405, 4.928, 22.757], [2.154, 0.001, 24.57], [2.144, 4.717, 17.083], [5.651, 2.444, 24.515], [2.066, 6.211, 20.67], [2.308, 4.856, 19.222], [2.156, 5.251, 24.571], [3.904, 1.15, 24.144], [9.151, 2.444, 24.515], [3.904, 4.927, 22.756], [5.651, 7.693, 24.518], [9.154, 3.814, 23.044], [9.295, 1.027, 20.634], [7.404, 1.15, 24.142], [3.903, 10.176, 22.756], [7.442, 8.73, 18.422], [0.476, 3.682, 18.885], [5.653, 9.064, 23.045], [3.813, 2.17, 20.529], [7.399, 2.403, 22.559], [3.811, 3.297, 18.878], [9.271, 10.159, 19.101], [9.155, 5.252, 24.57], [9.938, 10.417, 16.677], [7.405, 4.929, 22.754], [4.14, 5.888, 18.947], [3.74, 7.65, 20.375], [9.87, 9.362, 14.782], [9.214, 7.416, 13.678], [2.287, 7.792, 16.964], [2.196, 1.097, 20.452], [7.061, 5.747, 19.15], [6.726, 7.75, 12.725], [5.459, 9.953, 12.468], [0.513, 4.053, 16.893], [6.593, 0.686, 13.72], [8.966, 5.843, 15.221], [5.726, 3.842, 15.003], [7.349, 6.752, 16.171], [2.463, 3.654, 13.859], [7.56, 7.441, 20.362], [10.276, 7.582, 16.184], [0.294, 1.021, 18.66], [3.545, 6.055, 15.87], [4.777, 7.965, 16.004], [7.701, 9.617, 15.034], [0.669, 2.327, 16.374]]}, "structure_after_r2SCAN": {"cell_angstrom": [10.5, 10.5, 30.0], "elements": "Si O O Si Si O O O O Si O O O Si O Si O Si O O O O Si O Si Si Si Si O O Si O O O Si Si Si Si O O O O Si O O O Si O O O O O O O O Si O O O O O O O O O Si O Si O Si O Si O O O Hf O O Hf O Hf Hf Hf O O Hf Hf O Hf O O O Hf O Hf O O O O O Hf Hf O O Hf O Hf O O O O O O Hf Hf O O Hf O O O O O Hf O Hf O O O Hf O Hf O O O Hf Hf O O Hf O O O O Gd Gd O O O O O O Ge Gd Gd Ge O O Gd O O Gd O O O", "tags": "011110101110101011011100011100110011010010000101001111111101111000100001212211212121211222211211112122212211112111122122121122222212211212112121111111111111111111111", "positions_angstrom": [[6.169, 8.598, 8.81], [0.623, 10.395, 11.834], [9.702, 3.218, 9.901], [9.788, 10.035, 11.071], [8.067, 3.359, 13.187], [3.147, 6.063, 7.051], [2.85, 5.341, 11.64], [7.966, 6.501, 6.308], [5.556, 8.239, 10.283], [8.226, 7.956, 12.424], [0.19, 4.655, 15.055], [3.481, 0.656, 8.471], [9.115, 2.467, 14.048], [1.668, 5.991, 7.741], [7.065, 2.4, 12.439], [1.436, 3.488, 6.442], [2.399, 6.843, 14.193], [0.69, 1.085, 17.038], [7.749, 8.847, 9.002], [2.133, 0.469, 16.73], [4.992, 1.274, 10.466], [1.608, 7.57, 11.698], [9.06, 3.06, 6.788], [9.16, 4.525, 7.432], [2.323, 1.757, 8.658], [10.114, 4.018, 11.24], [3.773, 2.11, 11.123], [1.716, 6.21, 10.814], [2.502, 4.258, 5.429], [5.231, 5.897, 5.651], [8.882, 7.901, 9.64], [8.848, 4.42, 12.215], [0.892, 1.212, 9.18], [1.892, 6.64, 9.221], [5.408, 8.496, 11.904], [0.736, 7.863, 17.402], [6.396, 6.218, 6.795], [2.617, 7.816, 12.963], [6.425, 4.864, 7.732], [9.197, 1.808, 7.821], [7.311, 4.388, 14.314], [5.918, 7.503, 7.651], [6.14, 3.351, 7.155], [2.119, 2.193, 7.106], [5.834, 2.175, 8.225], [2.88, 2.71, 9.87], [3.899, 4.96, 6.078], [4.112, 7.691, 12.386], [10.445, 3.09, 5.847], [4.702, 3.563, 6.406], [4.594, 5.05, 13.96], [0.556, 3.061, 12.11], [0.33, 5.397, 10.833], [1.032, 0.902, 14.123], [4.332, 3.312, 12.018], [1.812, 0.254, 12.85], [2.911, 1.131, 12.103], [9.076, 0.743, 10.303], [7.493, 2.953, 6.273], [5.446, 2.28, 14.909], [8.45, 7.2, 11.026], [10.12, 8.868, 10.009], [2.345, 9.357, 13.481], [9.209, 6.753, 8.639], [0.376, 6.528, 6.821], [5.028, 0.92, 8.889], [8.684, 9.564, 12.213], [9.854, 1.72, 9.304], [5.696, 10.062, 8.389], [9.309, 6.097, 7.191], [1.32, 4.409, 7.802], [3.483, 4.422, 12.852], [7.385, 10.514, 22.648], [5.486, 10.476, 16.991], [2.131, 2.778, 24.413], [5.636, 4.15, 22.938], [9.243, 9.2, 20.676], [7.363, 3.557, 18.716], [3.887, 6.733, 24.041], [5.734, 9.101, 20.681], [2.135, 4.148, 22.94], [6.694, 8.747, 16.346], [9.134, 9.4, 22.941], [5.493, 1.39, 20.215], [5.638, 5.588, 24.464], [7.436, 2.404, 20.344], [0.499, 7.798, 20.35], [7.384, 7.988, 22.456], [0.387, 6.735, 24.041], [0.382, 7.987, 22.456], [9.135, 8.03, 24.414], [5.366, 4.707, 16.548], [3.602, 9.672, 16.849], [5.637, 0.338, 24.463], [0.638, 2.931, 14.078], [9.385, 5.015, 17.174], [9.045, 3.83, 20.763], [7.559, 0.952, 18.879], [2.132, 8.028, 24.416], [0.804, 6.616, 18.452], [2.134, 9.399, 22.942], [7.387, 6.735, 24.04], [3.88, 7.987, 22.457], [3.942, 9.556, 18.747], [0.385, 1.486, 24.038], [0.385, 10.513, 22.65], [0.532, 2.464, 20.336], [5.637, 3.929, 20.724], [1.977, 9.096, 20.857], [0.195, 8.936, 18.544], [0.381, 2.736, 22.454], [2.147, 3.907, 20.821], [9.383, 6.513, 20.289], [5.851, 10.336, 19.0], [8.845, 4.997, 19.11], [9.135, 0.338, 24.464], [3.878, 2.736, 22.455], [5.565, 4.673, 18.642], [0.387, 5.264, 22.651], [2.136, 0.337, 24.465], [2.112, 4.959, 17.006], [5.632, 2.78, 24.409], [2.049, 6.5, 20.563], [2.293, 5.135, 19.123], [2.138, 5.587, 24.466], [3.886, 1.486, 24.039], [9.132, 2.78, 24.41], [3.885, 5.263, 22.65], [5.633, 8.029, 24.412], [9.135, 4.15, 22.938], [9.293, 1.348, 20.546], [7.386, 1.486, 24.037], [3.884, 10.512, 22.651], [7.387, 9.018, 18.334], [0.467, 3.946, 18.812], [5.634, 9.4, 22.94], [3.799, 2.48, 20.448], [7.381, 2.739, 22.454], [3.792, 3.587, 18.797], [9.281, 10.456, 19.026], [9.136, 5.588, 24.464], [9.919, 10.653, 16.65], [7.386, 5.265, 22.648], [4.111, 6.162, 18.772], [3.734, 7.95, 20.25], [9.864, 9.556, 14.714], [9.195, 7.562, 13.628], [2.289, 8.091, 16.936], [2.194, 1.409, 20.403], [7.032, 6.002, 19.089], [6.663, 7.804, 12.731], [5.367, 9.998, 12.418], [0.486, 4.291, 16.82], [6.485, 0.781, 13.682], [8.869, 6.002, 15.155], [5.669, 3.965, 14.962], [7.295, 6.973, 16.185], [2.455, 3.709, 13.846], [7.533, 7.748, 20.263], [10.277, 7.812, 16.108], [0.32, 1.28, 18.612], [3.588, 6.28, 15.868], [4.756, 8.251, 15.911], [7.69, 9.784, 14.987], [0.634, 2.554, 16.323]]}, "run_times": ["melt and quench of 2 cells with the learned potential PET-MAD, 64 runs (165 atoms): 3,140 to 6,475 s each on 4 vCPUs (AMD EPYC, Intel Xeon).", "r²SCAN relaxation in VASP, 128 runs (165 atoms): 1,196 to 7,557 s each on 16 vCPUs (AMD EPYC, Intel Xeon).", "HSE06 single point in VASP, 4 runs (165 atoms): 1,632 to 2,377 s each on 16 vCPUs (AMD EPYC)."]}